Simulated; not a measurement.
{"formula": "LiPuF6", "space_group": "R-3", "property": "magnetic ground state among collinear orders", "method": {"name": "r²SCAN+U (U = 1 eV on Pu)", "program": "dft", "known_error": "Our tests don't give its error for the magnetic order of a compound of Np or Pu, and it can choose the wrong order, or give one to a crystal that really has none."}, "notes": ["The moments are spins alone, and a site's is that within a sphere whose radius is about 0.4 of its atom's shortest bond.", "The values with spin–orbit coupling rest on a further run, with no atom moved and the spins started along c. All the others leave it out. A small change in an actinide's spin doesn't show that the coupling matters little.", "The moments on plutonium are the spins alone, without the orbital moment, which opposes the spin and is usually as large or larger. The real moments on plutonium, and their order, may be quite different, or they may vanish."], "caution": "Some of these results are doubtful; see the notes after them.", "structure": {"cell": {"a": 5.173, "c": 14.263}, "sites": [["Li", "3a", 0, 0, 0], ["Pu", "3b", 0, 0, 0.5], ["F", "18f", 0.0073, 0.3663, 0.7494]], "relaxed_in": "r²SCAN+U (U = 1 eV on Pu)", "starting_structure": "a calculated one from the Alexandria database"}, "values": {"magnetic_order": "ferromagnetic", "kind_of_order_is_decided_in_this_method": false, "net_moment_μB_per_formula_unit": 3.0, "magnetisation_T": 0.32, "site_moments_μB": {"Pu": 2.68}, "with_spin_orbit": {"sizes_of_spin_moments_μB": {"Pu": 2.52}, "net_spin_moment_μB_per_formula_unit": 2.85}, "without_it_on_the_same_k_points": {"sizes_of_spin_moments_μB": {"Pu": 2.68}, "net_spin_moment_μB_per_formula_unit": 3.0}, "list_of_orders": [{"order": "parallel spins", "energy_meV_per_magnetic_atom": 0}, {"order": "spins opposed in 2/3 of the Pu–Pu pairs at 5.17 Å and 1/3 at 5.61 Å", "energy_meV_per_magnetic_atom": 0.1}, {"order": "spins opposed in 2/3 of the Pu–Pu pairs at 5.17 Å and 2/3 at 5.61 Å", "energy_meV_per_magnetic_atom": 0.1}, {"order": "spins opposed in none of the Pu–Pu pairs at 5.17 Å and all at 5.61 Å", "energy_meV_per_magnetic_atom": 0.2}]}, "ground_state": {"method": "r²SCAN+U", "program": "dft", "energy_above_hull_meV_per_atom": 0}, "notes_on_the_results": {"notes": ["By their coarse meshes of k-points, the list's energies can be several meV off.", "The lowest orders that were compared lie within 1 meV per magnetic atom of each other, so in this method the crystal would order only below about 10 K, if at all, unless other pairs of spins couple more strongly.", "The magnetic order is undecided, since the lowest states are too close to rank with confidence. One of them has opposed spins and no net moment, and the values are for another.", "This is the lowest state found from five collinear starts. The list's distances and energies, per Pu, are from rougher runs with fewer k-points, on the structure relaxed from parallel spins. With the full k-points, and relaxed only where that promised a gain, the best other state lies 0.1 meV per Pu higher. The list leaves out the state without moments, which lies at +2389.", "The electrons with a U may settle in several states, and this is the lowest that a search found in this cell. A run that starts from free atoms' orbitals, with high parallel spins, ends instead in a metal. That lies 89 meV per atom above the lowest state that a search of the orbitals finds, with both on a starting guess that a learned potential had relaxed and DFT hadn't."]}}